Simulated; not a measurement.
{"material": "amorphous BeSiO₃ on SiGe", "family": "amorphous insulators on silicon, germanium and other cubic channels", "design": {"channel": "SiGe", "host": "Be", "guest": "Si", "share": 0.5, "nitrogen": 0}, "what": "one periodic stack of amorphous BeSiO₃ and SiGe(001), with two interfaces", "formula": "Be30Ge44O106Si74", "method": "A stack is periodic, with two abrupt interfaces on SiGe(001), and has no native oxide, interlayer, hydrogen or fixed charge. The insulator has just enough extra anions to take the electrons of the faces' cut bonds. The channel is an unstrained, ordered cell of eight atoms, and not a random alloy. The insulator was melted and quenched between the faces by the learned potential PET-MAD, with every mass set to 25 u, under restraints that keep the channel whole, its back bonds free of anions, the anions apart and the film unpolarised. Then r²SCAN relaxed it for up to about eight steps at one k-point, with the channel's inner planes held, and lined up the two sides by the potentials at their atoms. The insulator's edges are medians over 6 cells of the glass alone, which PET-MAD quenched and r²SCAN relaxed. They are from PBE0 with 1/ε∞ of exact exchange, in one snapshot of PET-MAD's zero-point and 300 K vibrations. The channel's edges are HSE06's at r²SCAN's lattice, with the valence edge raised as spin–orbit coupling raises r²SCAN's. The code is our DFT code, but for the channel's lattice and spin–orbit shift and the glass's ε∞, which are VASP's.", "check_against_measurements": {"summary": "This method failed its check, against internal photoemission from one group on 12 channels and photoemission from seven groups on silicon. Between channels, a change in the insulator's conduction edge over the channel's valence edge was 0.68 eV off (root mean square), where 0.5 was allowed and predicting no change gives 0.70. A change of insulator was 0.69 eV off for electrons, against 0.64, and 0.87 for holes, against 0.92. Without silica, both were about twice as far off as predicting no change. Against internal photoemission, the conduction edges of insulators other than silica lay 0.5 eV too low on silicon, on average, and 0.5 eV too high on germanium. Barriers for holes were 0.7 eV too high on average, and Al₂O₃'s and HfO₂'s on silicon 0.9 to 2.3 eV too high. Nine of the alloy channels weren't compared, SiGe among them. The channel's gap, which the barrier for electrons subtracts, is unchecked, as are the density, the permittivity and the bonds.", "properties": {}}, "caveats": ["The potential feels no long-range field, and it sets where the ions near the interface end up, and so the interface's dipole. Melting eight pairs again in r²SCAN moved their mean barriers by up to 0.7 eV, and the standard errors leave that out.", "A stack has a gap if r²SCAN gives it over 0.3 eV at its one k-point. The others are averaged in, and the mean is unsound if they are the majority.", "By our own rule, a cell is partly crystallised if its cations' strongest Bragg peak is over half a perfect crystal's. Glassy ones have 0.15 to 0.4 of it, and some lie between.", "The hybrid's gaps of these glasses can miss those of real films by about 2 eV either way. Silica's is 9.9 eV against a measured 8.9 (Afanas'ev and Stesmans, 2000)."], "this_stack": {"electron_barrier_ev": 3.24, "hole_barrier_ev": 4.863, "r2scan_gap_at_one_k_point_ev": 0.853}, "mean_of_all_stacks": {"electron_barrier_ev": 3.663, "hole_barrier_ev": 4.439, "percent_with_a_gap": 90.0}, "partly_crystallised": false, "strongest_bragg_peak_of_the_cations": 0.202, "mean_atom_of_the_channel_faces": {"bonds_to_insulator_anions": 1.875, "bonds_to_insulator_cations": 0.0, "bonds_along_the_face": 0.125, "share_with_under_four_bonds": 0.062}, "largest_force_left_ev_angstrom": 0.389, "quench_ps": 14.4, "structure_from_learned_potential": {"lattice_angstrom": [[11.106, 0.0, 0.0], [0.0, 11.106, 0.0], [0.0, 0.0, 32.037]], "sites_fractional": [["Si", 0.9742, 0.9513, 0.4374], ["Ge", 0.2527, 0.2595, 0.4318], ["Si", 0.987, 0.4672, 0.4309], ["Ge", 0.2887, 0.7886, 0.4396], ["Si", 0.5005, 0.9962, 0.4333], ["Ge", 0.7624, 0.2658, 0.4331], ["Si", 0.5692, 0.5464, 0.4346], ["Ge", 0.7633, 0.7595, 0.4195], ["Si", 0.1251, 0.375, 0.3867], ["Ge", 0.3811, 0.1247, 0.3908], ["Si", 0.1273, 0.8724, 0.3934], ["Ge", 0.3945, 0.6304, 0.3971], ["Si", 0.6264, 0.3849, 0.3895], ["Ge", 0.8858, 0.1137, 0.3947], ["Si", 0.6209, 0.8854, 0.3858], ["Ge", 0.8965, 0.6194, 0.3874], ["Si", 0.0025, 0.2451, 0.3474], ["Ge", 0.2466, 0.0027, 0.3483], ["Si", 0.0128, 0.7517, 0.3465], ["Ge", 0.255, 0.5091, 0.3494], ["Si", 0.5036, 0.2533, 0.348], ["Ge", 0.7517, 0.0081, 0.3464], ["Si", 0.5027, 0.7509, 0.3466], ["Ge", 0.7542, 0.5033, 0.3456], ["Si", 0.1223, 0.125, 0.3033], ["Ge", 0.3778, 0.375, 0.3033], ["Si", 0.1223, 0.625, 0.3033], ["Ge", 0.3778, 0.875, 0.3033], ["Si", 0.6223, 0.125, 0.3033], ["Ge", 0.8778, 0.375, 0.3033], ["Si", 0.6223, 0.625, 0.3033], ["Ge", 0.8778, 0.875, 0.3033], ["Si", 0.0027, 0.0, 0.26], ["Ge", 0.2472, 0.25, 0.26], ["Si", 0.0027, 0.5, 0.26], ["Ge", 0.2472, 0.75, 0.26], ["Si", 0.5027, 0.0, 0.26], ["Ge", 0.7472, 0.25, 0.26], ["Si", 0.5027, 0.5, 0.26], ["Ge", 0.7472, 0.75, 0.26], ["Si", 0.1223, 0.375, 0.2167], ["Ge", 0.3778, 0.125, 0.2167], ["Si", 0.1223, 0.875, 0.2167], ["Ge", 0.3778, 0.625, 0.2167], ["Si", 0.6223, 0.375, 0.2167], ["Ge", 0.8778, 0.125, 0.2167], ["Si", 0.6223, 0.875, 0.2167], ["Ge", 0.8778, 0.625, 0.2167], ["Si", 0.0027, 0.25, 0.1733], ["Ge", 0.2472, 0.0, 0.1733], ["Si", 0.0027, 0.75, 0.1733], ["Ge", 0.2472, 0.5, 0.1733], ["Si", 0.5027, 0.25, 0.1733], ["Ge", 0.7472, 0.0, 0.1733], ["Si", 0.5027, 0.75, 0.1733], ["Ge", 0.7472, 0.5, 0.1733], ["Si", 0.1223, 0.125, 0.13], ["Ge", 0.3778, 0.375, 0.13], ["Si", 0.1223, 0.625, 0.13], ["Ge", 0.3778, 0.875, 0.13], ["Si", 0.6223, 0.125, 0.13], ["Ge", 0.8778, 0.375, 0.13], ["Si", 0.6223, 0.625, 0.13], ["Ge", 0.8778, 0.875, 0.13], ["Si", 0.0027, 0.0071, 0.0859], ["Ge", 0.2443, 0.25, 0.0863], ["Si", 0.0025, 0.5066, 0.0875], ["Ge", 0.2525, 0.7464, 0.0853], ["Si", 0.5024, 0.005, 0.0865], ["Ge", 0.7434, 0.2494, 0.0865], ["Si", 0.5039, 0.5088, 0.086], ["Ge", 0.7465, 0.7469, 0.0851], ["Si", 0.1223, 0.3845, 0.0452], ["Ge", 0.3873, 0.1421, 0.0431], ["Si", 0.1331, 0.8845, 0.0455], ["Ge", 0.4014, 0.6458, 0.0389], ["Si", 0.6311, 0.3883, 0.0445], ["Ge", 0.8742, 0.1319, 0.0413], ["Si", 0.6121, 0.8703, 0.0442], ["Ge", 0.8889, 0.6311, 0.0411], ["Si", 0.964, 0.3002, 0.0045], ["Ge", 0.2878, 0.9849, 0.0022], ["Si", 0.9926, 0.7902, 0.0019], ["Ge", 0.2722, 0.4956, 0.0032], ["Si", 0.4886, 0.2936, 0.0013], ["Ge", 0.7589, 0.9755, 0.001], ["Si", 0.4616, 0.7738, 0.9738], ["Ge", 0.7995, 0.463, 0.0019], ["O", 0.1914, 0.0462, 0.6134], ["O", 0.3679, 0.0568, 0.7566], ["Si", 0.5901, 0.2087, 0.6455], ["Be", 0.6247, 0.5803, 0.7238], ["O", 0.3819, 0.7178, 0.5598], ["Be", 0.8089, 0.723, 0.7154], ["O", 0.6754, 0.0159, 0.6986], ["O", 0.3534, 0.1702, 0.5774], ["O", 0.4322, 0.9064, 0.9944], ["Be", 0.8048, 0.5872, 0.7835], ["Si", 0.7858, 0.8684, 0.5943], ["O", 0.768, 0.2443, 0.8194], ["O", 0.2142, 0.3182, 0.9206], ["Be", 0.1966, 0.8573, 0.5274], ["O", 0.1301, 0.1122, 0.5473], ["Be", 0.9708, 0.6796, 0.6597], ["O", 0.8295, 0.5032, 0.8808], ["O", 0.7954, 0.2582, 0.5734], ["O", 0.2942, 0.9418, 0.5439], ["O", 0.5825, 0.0755, 0.4639], ["O", 0.0296, 0.6959, 0.6176], ["Si", 0.7865, 0.1027, 0.6984], ["O", 0.4856, 0.9181, 0.5899], ["O", 0.6197, 0.4952, 0.8735], ["Si", 0.1107, 0.3377, 0.78], ["O", 0.9097, 0.3848, 0.6345], ["O", 0.1422, 0.4071, 0.5452], ["O", 0.1959, 0.9271, 0.8738], ["O", 0.5663, 0.1311, 0.5459], ["Be", 0.3318, 0.2695, 0.9077], ["Si", 0.1412, 0.8001, 0.8561], ["O", 0.3614, 0.3457, 0.4579], ["O", 0.6609, 0.6205, 0.7685], ["O", 0.8877, 0.6231, 0.7452], ["O", 0.3355, 0.5415, 0.5028], ["Be", 0.7677, 0.2127, 0.869], ["Be", 0.1503, 0.2224, 0.7047], ["O", 0.6642, 0.653, 0.4462], ["O", 0.7858, 0.0787, 0.8772], ["O", 0.7318, 0.8248, 0.7431], ["Si", 0.6869, 0.756, 0.7861], ["O", 0.5434, 0.2589, 0.6894], ["O", 0.9129, 0.0336, 0.6932], ["Si", 0.4167, 0.4267, 0.4954], ["O", 0.1001, 0.9039, 0.6678], ["O", 0.0171, 0.2504, 0.9615], ["Si", 0.0298, 0.5885, 0.736], ["O", 0.8959, 0.9279, 0.6218], ["O", 0.221, 0.0019, 0.9531], ["Si", 0.2127, 0.9958, 0.6595], ["O", 0.6004, 0.1001, 0.7818], ["O", 0.3524, 0.7321, 0.9467], ["O", 0.1326, 0.4877, 0.6213], ["O", 0.0856, 0.4681, 0.7548], ["O", 0.9947, 0.34, 0.8873], ["Si", 0.3682, 0.3382, 0.8008], ["O", 0.6254, 0.8927, 0.8842], ["O", 0.0976, 0.3227, 0.6796], ["Si", 0.9559, 0.9152, 0.6672], ["Be", 0.6765, 0.7827, 0.9181], ["O", 0.5458, 0.4776, 0.4777], ["Si", 0.4759, 0.4609, 0.8732], ["Be", 0.155, 0.6286, 0.6256], ["Si", 0.8665, 0.2522, 0.6177], ["O", 0.5086, 0.6496, 0.6291], ["O", 0.21, 0.1003, 0.6943], ["Be", 0.0816, 0.1083, 0.5929], ["O", 0.3482, 0.9339, 0.6625], ["O", 0.4208, 0.7784, 0.8694], ["O", 0.5517, 0.076, 0.633], ["O", 0.2726, 0.6884, 0.6317], ["Be", 0.7357, 0.4986, 0.8462], ["O", 0.7268, 0.2487, 0.4929], ["Be", 0.6221, 0.1446, 0.5022], ["Be", 0.9581, 0.4654, 0.8915], ["O", 0.6232, 0.3293, 0.7621], ["Si", 0.0826, 0.2624, 0.9156], ["Si", 0.2073, 0.0402, 0.9046], ["O", 0.1104, 0.706, 0.7402], ["O", 0.7159, 0.9683, 0.5695], ["O", 0.7922, 0.1847, 0.7395], ["Be", 0.2277, 0.0598, 0.7451], ["Si", 0.8427, 0.2782, 0.5257], ["O", 0.154, 0.2241, 0.7518], ["Si", 0.0721, 0.1262, 0.5019], ["O", 0.8663, 0.8577, 0.4494], ["O", 0.071, 0.7534, 0.9615], ["O", 0.4169, 0.2053, 0.8202], ["Be", 0.7233, 0.4357, 0.9087], ["O", 0.5355, 0.4901, 0.7102], ["Si", 0.0346, 0.477, 0.5232], ["Si", 0.3804, 0.6328, 0.6038], ["O", 0.5769, 0.8268, 0.8062], ["O", 0.0837, 0.8321, 0.5515], ["O", 0.7097, 0.2978, 0.902], ["Si", 0.2029, 0.8104, 0.7612], ["Be", 0.8658, 0.3479, 0.8095], ["O", 0.8022, 0.4689, 0.8055], ["Be", 0.6417, 0.8942, 0.7129], ["Be", 0.5875, 0.0126, 0.5771], ["Be", 0.4568, 0.9744, 0.6319], ["O", 0.3923, 0.5548, 0.8943], ["O", 0.5943, 0.7601, 0.9553], ["O", 0.1554, 0.9457, 0.7561], ["O", 0.9927, 0.5762, 0.9189], ["Be", 0.391, 0.8619, 0.5629], ["O", 0.3286, 0.7944, 0.7359], ["O", 0.4587, 0.3273, 0.8966], ["O", 0.3444, 0.5, 0.5894], ["O", 0.8756, 0.3782, 0.4412], ["O", 0.3945, 0.3332, 0.7507], ["O", 0.7602, 0.5145, 0.9505], ["O", 0.0151, 0.6075, 0.5434], ["Be", 0.3928, 0.8418, 0.6989], ["O", 0.2455, 0.7601, 0.4928], ["O", 0.1894, 0.6948, 0.891], ["O", 0.9983, 0.79, 0.8563], ["O", 0.4552, 0.9978, 0.8356], ["O", 0.696, 0.652, 0.6886], ["O", 0.9896, 0.3095, 0.8028], ["O", 0.908, 0.7814, 0.6844], ["O", 0.5533, 0.2918, 0.6065], ["O", 0.4601, 0.3406, 0.5327], ["Si", 0.6954, 0.2114, 0.7771], ["O", 0.5377, 0.8207, 0.6885], ["Be", 0.2647, 0.0658, 0.5669], ["O", 0.9771, 0.1646, 0.6152], ["Be", 0.3567, 0.6863, 0.8997], ["O", 0.193, 0.5461, 0.959], ["Be", 0.4421, 0.1116, 0.869], ["O", 0.3258, 0.127, 0.8943], ["O", 0.0909, 0.1246, 0.8985], ["Be", 0.8407, 0.6036, 0.9183], ["O", 0.7961, 0.731, 0.9028], ["O", 0.3802, 0.3836, 0.9873], ["Si", 0.6062, 0.7243, 0.6556], ["O", 0.9394, 0.1821, 0.509], ["O", 0.7555, 0.198, 0.6533], ["O", 0.0464, 0.996, 0.479], ["O", 0.4464, 0.439, 0.8235], ["O", 0.8814, 0.8759, 0.9886], ["O", 0.5603, 0.1169, 0.8948], ["O", 0.4037, 0.9, 0.4522], ["Si", 0.4752, 0.2347, 0.5664], ["Si", 0.9954, 0.7319, 0.5676], ["O", 0.0571, 0.5025, 0.4732], ["O", 0.9033, 0.409, 0.5259], ["O", 0.7016, 0.9994, 0.9506], ["O", 0.7945, 0.7185, 0.8177], ["Be", 0.2186, 0.4484, 0.5823], ["Be", 0.3236, 0.6654, 0.5186], ["Si", 0.5128, 0.8647, 0.8498], ["Si", 0.4576, 0.0857, 0.7925], ["Si", 0.0397, 0.4272, 0.6544], ["Be", 0.5787, 0.2518, 0.9163], ["O", 0.1551, 0.2027, 0.4709], ["O", 0.6982, 0.7973, 0.6269], ["O", 0.0116, 0.5578, 0.683], ["O", 0.2039, 0.7737, 0.8111], ["Be", 0.8678, 0.7569, 0.8602], ["O", 0.8542, 0.767, 0.5664], ["Si", 0.6753, 0.0281, 0.9025], ["O", 0.2277, 0.3605, 0.8102], ["Si", 0.5218, 0.3577, 0.7269], ["Si", 0.1176, 0.6423, 0.9326], ["O", 0.5613, 0.2367, 0.9643]]}, "structure_after_r2scan": {"lattice_angstrom": [[11.106, 0.0, 0.0], [0.0, 11.106, 0.0], [0.0, 0.0, 32.037]], "sites_fractional": [["Si", 0.9672, 0.9468, 0.4362], ["Ge", 0.2456, 0.2523, 0.4312], ["Si", 0.9785, 0.4609, 0.43], ["Ge", 0.2792, 0.7838, 0.4378], ["Si", 0.4917, 0.9875, 0.432], ["Ge", 0.7549, 0.2614, 0.4317], ["Si", 0.5604, 0.5422, 0.435], ["Ge", 0.7564, 0.7538, 0.4199], ["Si", 0.1211, 0.371, 0.3871], ["Ge", 0.3753, 0.1208, 0.3906], ["Si", 0.1212, 0.8693, 0.3925], ["Ge", 0.3889, 0.6282, 0.3972], ["Si", 0.6198, 0.3817, 0.39], ["Ge", 0.8791, 0.1109, 0.3951], ["Si", 0.6173, 0.8797, 0.3858], ["Ge", 0.8911, 0.6167, 0.3878], ["Si", 0.999, 0.2424, 0.3472], ["Ge", 0.2432, 0.9989, 0.3474], ["Si", 0.0082, 0.7477, 0.3459], ["Ge", 0.2522, 0.5054, 0.3492], ["Si", 0.4992, 0.2504, 0.3477], ["Ge", 0.7478, 0.0034, 0.3461], ["Si", 0.4991, 0.7475, 0.3463], ["Ge", 0.7501, 0.4987, 0.3457], ["Si", 0.1223, 0.125, 0.3033], ["Ge", 0.3778, 0.375, 0.3033], ["Si", 0.1223, 0.625, 0.3033], ["Ge", 0.3778, 0.875, 0.3033], ["Si", 0.6223, 0.125, 0.3033], ["Ge", 0.8778, 0.375, 0.3033], ["Si", 0.6223, 0.625, 0.3033], ["Ge", 0.8778, 0.875, 0.3033], ["Si", 0.0027, 0.0, 0.26], ["Ge", 0.2472, 0.25, 0.26], ["Si", 0.0027, 0.5, 0.26], ["Ge", 0.2472, 0.75, 0.26], ["Si", 0.5027, 0.0, 0.26], ["Ge", 0.7472, 0.25, 0.26], ["Si", 0.5027, 0.5, 0.26], ["Ge", 0.7472, 0.75, 0.26], ["Si", 0.1223, 0.375, 0.2167], ["Ge", 0.3778, 0.125, 0.2167], ["Si", 0.1223, 0.875, 0.2167], ["Ge", 0.3778, 0.625, 0.2167], ["Si", 0.6223, 0.375, 0.2167], ["Ge", 0.8778, 0.125, 0.2167], ["Si", 0.6223, 0.875, 0.2167], ["Ge", 0.8778, 0.625, 0.2167], ["Si", 0.0027, 0.25, 0.1733], ["Ge", 0.2472, 0.0, 0.1733], ["Si", 0.0027, 0.75, 0.1733], ["Ge", 0.2472, 0.5, 0.1733], ["Si", 0.5027, 0.25, 0.1733], ["Ge", 0.7472, 0.0, 0.1733], ["Si", 0.5027, 0.75, 0.1733], ["Ge", 0.7472, 0.5, 0.1733], ["Si", 0.1223, 0.125, 0.13], ["Ge", 0.3778, 0.375, 0.13], ["Si", 0.1223, 0.625, 0.13], ["Ge", 0.3778, 0.875, 0.13], ["Si", 0.6223, 0.125, 0.13], ["Ge", 0.8778, 0.375, 0.13], ["Si", 0.6223, 0.625, 0.13], ["Ge", 0.8778, 0.875, 0.13], ["Si", 0.0019, 0.0048, 0.0864], ["Ge", 0.2403, 0.25, 0.0866], ["Si", 0.0002, 0.5072, 0.0871], ["Ge", 0.2554, 0.7418, 0.0853], ["Si", 0.4984, 0.0086, 0.0877], ["Ge", 0.745, 0.2464, 0.0873], ["Si", 0.5032, 0.5036, 0.087], ["Ge", 0.7364, 0.7503, 0.0832], ["Si", 0.113, 0.3763, 0.0445], ["Ge", 0.3821, 0.1369, 0.0427], ["Si", 0.1213, 0.8698, 0.0466], ["Ge", 0.3897, 0.6221, 0.0386], ["Si", 0.6254, 0.3793, 0.046], ["Ge", 0.8738, 0.1271, 0.0412], ["Si", 0.6062, 0.8881, 0.0413], ["Ge", 0.8757, 0.626, 0.0408], ["Si", 0.9503, 0.2986, 0.0056], ["Ge", 0.2616, 0.9849, 0.0055], ["Si", 0.9829, 0.7773, 0.002], ["Ge", 0.2624, 0.4779, 0.0031], ["Si", 0.4859, 0.2858, 0.0024], ["Ge", 0.7616, 0.9748, 0.9996], ["Si", 0.4754, 0.7338, 0.9793], ["Ge", 0.7888, 0.4532, 0.0038], ["O", 0.1763, 0.0319, 0.6129], ["O", 0.3448, 0.0367, 0.7582], ["Si", 0.5716, 0.191, 0.6448], ["Be", 0.6043, 0.5603, 0.7221], ["O", 0.3606, 0.7035, 0.5584], ["Be", 0.79, 0.7011, 0.7141], ["O", 0.6583, 0.9925, 0.6961], ["O", 0.3378, 0.1592, 0.5759], ["O", 0.494, 0.857, 0.0084], ["Be", 0.7843, 0.5646, 0.7823], ["Si", 0.7684, 0.8505, 0.5932], ["O", 0.7479, 0.2215, 0.8177], ["O", 0.2139, 0.2767, 0.9379], ["Be", 0.1791, 0.8463, 0.5255], ["O", 0.1151, 0.102, 0.5471], ["Be", 0.954, 0.6603, 0.6592], ["O", 0.8281, 0.4557, 0.8808], ["O", 0.7816, 0.2422, 0.5722], ["O", 0.2772, 0.9301, 0.5426], ["O", 0.5723, 0.0648, 0.4637], ["O", 0.0121, 0.6798, 0.6173], ["Si", 0.7682, 0.0809, 0.6966], ["O", 0.4673, 0.9014, 0.5886], ["O", 0.6126, 0.4631, 0.8749], ["Si", 0.0919, 0.315, 0.7806], ["O", 0.8925, 0.3652, 0.6349], ["O", 0.1229, 0.3887, 0.5448], ["O", 0.1704, 0.911, 0.8744], ["O", 0.5523, 0.1191, 0.5453], ["Be", 0.3225, 0.2433, 0.9132], ["Si", 0.1269, 0.7793, 0.8564], ["O", 0.3603, 0.3348, 0.4562], ["O", 0.6408, 0.5995, 0.7668], ["O", 0.8673, 0.5994, 0.7436], ["O", 0.3175, 0.5273, 0.5019], ["Be", 0.7429, 0.1779, 0.8654], ["Be", 0.1329, 0.2031, 0.7044], ["O", 0.6568, 0.6478, 0.4466], ["O", 0.7534, 0.0425, 0.8703], ["O", 0.7118, 0.8034, 0.7419], ["Si", 0.6693, 0.734, 0.785], ["O", 0.5227, 0.2368, 0.689], ["O", 0.8958, 0.0133, 0.6924], ["Si", 0.4067, 0.4181, 0.4946], ["O", 0.0831, 0.8851, 0.6664], ["O", 0.9793, 0.2686, 0.9575], ["Si", 0.0106, 0.566, 0.7357], ["O", 0.878, 0.9084, 0.6212], ["O", 0.2315, 0.9723, 0.9526], ["Si", 0.1952, 0.9779, 0.6586], ["O", 0.5801, 0.0781, 0.7797], ["O", 0.3642, 0.7363, 0.9487], ["O", 0.1148, 0.4703, 0.6206], ["O", 0.0653, 0.4461, 0.7554], ["O", 0.0401, 0.3331, 0.8838], ["Si", 0.3523, 0.3183, 0.8025], ["O", 0.603, 0.8595, 0.8867], ["O", 0.0837, 0.3043, 0.6789], ["Si", 0.9386, 0.8951, 0.6664], ["Be", 0.6673, 0.7426, 0.9178], ["O", 0.5345, 0.4766, 0.4789], ["Si", 0.4663, 0.4387, 0.8766], ["Be", 0.1368, 0.6112, 0.6244], ["Si", 0.8497, 0.2336, 0.6168], ["O", 0.4904, 0.6321, 0.6267], ["O", 0.1921, 0.0806, 0.6941], ["Be", 0.0662, 0.0935, 0.5924], ["O", 0.3307, 0.9158, 0.6615], ["O", 0.3967, 0.7563, 0.8669], ["O", 0.5344, 0.0589, 0.6309], ["O", 0.2545, 0.6715, 0.6306], ["Be", 0.7274, 0.4686, 0.8478], ["O", 0.715, 0.2389, 0.4918], ["Be", 0.6098, 0.1354, 0.5014], ["Be", 0.9635, 0.4388, 0.8906], ["O", 0.6068, 0.3089, 0.7608], ["Si", 0.0807, 0.2484, 0.921], ["Si", 0.1924, 0.0203, 0.9062], ["O", 0.0908, 0.6838, 0.7409], ["O", 0.6981, 0.9516, 0.5692], ["O", 0.7723, 0.1624, 0.7378], ["Be", 0.2059, 0.0395, 0.745], ["Si", 0.8291, 0.2683, 0.5247], ["O", 0.1324, 0.2025, 0.7515], ["Si", 0.0623, 0.1204, 0.5011], ["O", 0.8592, 0.8542, 0.4491], ["O", 0.0588, 0.7349, 0.9615], ["O", 0.4043, 0.1849, 0.8211], ["Be", 0.7197, 0.3957, 0.9096], ["O", 0.5157, 0.4688, 0.7089], ["Si", 0.019, 0.4642, 0.5227], ["Si", 0.3609, 0.6169, 0.6018], ["O", 0.5614, 0.804, 0.8066], ["O", 0.0685, 0.8192, 0.5512], ["O", 0.6966, 0.2597, 0.9012], ["Si", 0.1829, 0.7904, 0.7605], ["Be", 0.8463, 0.3257, 0.8084], ["O", 0.7842, 0.4475, 0.8049], ["Be", 0.6225, 0.8727, 0.7117], ["Be", 0.5702, 0.9986, 0.5766], ["Be", 0.4392, 0.956, 0.6307], ["O", 0.3951, 0.5402, 0.8997], ["O", 0.6036, 0.7099, 0.9577], ["O", 0.1336, 0.9248, 0.7552], ["O", 0.9827, 0.5531, 0.9189], ["Be", 0.3721, 0.8476, 0.5611], ["O", 0.3074, 0.7745, 0.7343], ["O", 0.4452, 0.3041, 0.8992], ["O", 0.3257, 0.4834, 0.5881], ["O", 0.8657, 0.3743, 0.441], ["O", 0.3788, 0.3151, 0.7524], ["O", 0.7542, 0.4811, 0.9497], ["O", 0.0059, 0.5941, 0.5439], ["Be", 0.3725, 0.8204, 0.697], ["O", 0.2312, 0.7508, 0.4908], ["O", 0.179, 0.6794, 0.8923], ["O", 0.9844, 0.7619, 0.8555], ["O", 0.4415, 0.9761, 0.8359], ["O", 0.6763, 0.6312, 0.6869], ["O", 0.9705, 0.2865, 0.8035], ["O", 0.8903, 0.7614, 0.6839], ["O", 0.5365, 0.2772, 0.6065], ["O", 0.4494, 0.3303, 0.5319], ["Si", 0.6757, 0.1888, 0.7752], ["O", 0.5183, 0.7997, 0.687], ["Be", 0.2493, 0.0541, 0.5657], ["O", 0.9602, 0.1457, 0.615], ["Be", 0.3542, 0.6728, 0.9035], ["O", 0.1905, 0.5337, 0.9578], ["Be", 0.4247, 0.0904, 0.869], ["O", 0.3048, 0.1096, 0.892], ["O", 0.0747, 0.1045, 0.9093], ["Be", 0.8323, 0.5675, 0.9171], ["O", 0.7829, 0.6917, 0.8992], ["O", 0.383, 0.3799, 0.9873], ["Si", 0.5878, 0.7048, 0.6537], ["O", 0.9292, 0.1766, 0.5073], ["O", 0.7375, 0.1786, 0.6522], ["O", 0.0393, 0.9897, 0.4783], ["O", 0.4257, 0.4186, 0.8275], ["O", 0.8795, 0.8704, 0.9878], ["O", 0.5373, 0.0868, 0.8982], ["O", 0.393, 0.8941, 0.4516], ["Si", 0.4606, 0.2229, 0.5651], ["Si", 0.9805, 0.7183, 0.5672], ["O", 0.0443, 0.4936, 0.4734], ["O", 0.8856, 0.4009, 0.526], ["O", 0.697, 0.9779, 0.949], ["O", 0.7794, 0.6951, 0.8153], ["Be", 0.2006, 0.4299, 0.5813], ["Be", 0.3039, 0.6525, 0.5164], ["Si", 0.4949, 0.8403, 0.8499], ["Si", 0.4387, 0.0644, 0.7928], ["Si", 0.0239, 0.4078, 0.6537], ["Be", 0.5657, 0.2224, 0.9181], ["O", 0.1496, 0.1971, 0.4717], ["O", 0.6815, 0.7775, 0.6256], ["O", 0.9952, 0.538, 0.6825], ["O", 0.1881, 0.7569, 0.8108], ["Be", 0.8539, 0.7272, 0.8579], ["O", 0.8386, 0.7509, 0.565], ["Si", 0.6544, 0.9972, 0.902], ["O", 0.2105, 0.3362, 0.8101], ["Si", 0.503, 0.337, 0.7264], ["Si", 0.105, 0.624, 0.9327], ["O", 0.5539, 0.2183, 0.9662]]}, "definitions": "The barrier for holes is the channel's valence edge less the insulator's, and that for electrons is the insulator's conduction edge less the channel's. By our own rule, the glass's valence edge passes over one filled level for every 20 anions, which in oxides usually puts it 0.2 to 0.7 eV under the highest, and with nitrogen can put it further. Its conduction edge passes over up to as many empty levels that are spread over fewer than ten atoms.", "run_times": ["r²SCAN and HSE06 on the channel's crystal in our DFT code (8 atoms): 40 s on 16 vCPUs (AMD EPYC).", "melt, quench and vibrations of the glass with PET-MAD, 6 runs (130 atoms): 3,384 to 3,526 s each on 4 vCPUs (AMD EPYC).", "r²SCAN relaxation of the glass in our DFT code, 6 runs (130 atoms): 120 to 765 s each on 16 vCPUs (AMD EPYC, Intel Xeon).", "levels of the glass in our DFT code, once with HSE06 and twice with dielectric-dependent PBE0, 6 runs (130 atoms): 273 to 659 s each on 16 vCPUs (AMD EPYC, Intel Xeon).", "melt and quench of the insulator on the channel with PET-MAD, 10 runs (254 atoms): 1,217 to 1,879 s each on 16 vCPUs (AMD EPYC).", "r²SCAN relaxation of the stack in our DFT code, 10 runs (254 atoms): 165 to 442 s each on 16 vCPUs (AMD EPYC, Intel Xeon)."]}